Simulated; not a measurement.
{"formula": "ZrMo2O8", "space_group": "C2/c", "property": "band gap under pressure", "method": {"name": "r²SCAN, from cells of slightly less and more volume with the shape and atoms relaxed, at 0 K", "program": "dft", "known_error": "In our tests of r²SCAN on nine mostly stiff crystals without moments, the gap's dE/d ln V was on average 1.0 eV from the measured one and its dE/dP 7 meV per GPa, though a soft crystal's error per GPa can be many times that."}, "notes": ["The remaining notes are on the crystal's structure and ground state.", "In a wide-gap oxide of Ti, V, Nb, Ta, Mo or W, the gap in r²SCAN is typically 0 to 15% below the measured edge of absorption, by our tests."], "caution": "Some of these results are doubtful; see the notes after them.", "structure": {"cell": {"a": 11.479, "b": 7.92, "c": 7.48, "beta": 122.27}, "sites": [["Zr", "4e", 0, 0.0198, 0.25], ["Mo", "8f", 0.2171, 0.2782, 0.7584], ["O", "8f", 0.0938, 0.1135, 0.5805], ["O", "8f", 0.1323, 0.4619, 0.6656], ["O", "8f", 0.1465, 0.2035, 0.2871], ["O", "8f", 0.1537, 0.1645, 0.9384]], "relaxed_in": "r²SCAN", "starting_structure": "a measured one from the Crystallography Open Database"}, "values": {"gap_slope_with_pressure_meV_per_GPa": null, "gap_slope_with_log_volume_eV": null, "least_direct_gap_slope_with_log_volume_eV": -1.65, "hydrostatic_bulk_modulus_GPa": 94.8}, "measured": ["Measured on ZrMo2O8 (α, P-31c): bulk modulus 17 GPa.", "Measured on ZrMo2O8 (ε): bulk modulus 74 GPa."], "ground_state": {"method": "r²SCAN", "program": "dft", "energy_above_hull_meV_per_atom": 0, "band_gap_eV": 3.32, "magnetic_order": "none"}, "notes_on_the_results": {"notes": ["With 2% less and more volume (steps of 0.02 in ln V), and the shape and atoms relaxed, the pressure changes by +1.98 and −1.81 GPa, which is a bulk modulus of 94.8 GPa. Each 1% of volume changes a by −0.03%, b by 0.74% and c by 0.32%, and the angles too.", "The r²SCAN gap changes by +37 meV when squeezed and by −47 meV when stretched. Those make no single slope, as the top of the valence bands moves to another k-point when squeezed. The squeezed side alone gives a dE/d ln V of −1.83 eV and the stretched side −2.37, and neither counts as a result.", "The least direct gap changes by +33 meV when squeezed and by −33 meV when stretched, so its dE/d ln V is −1.65 eV and its dE/dP is 17.4 meV per GPa."]}, "run_times": {"this_property": ["r²SCAN relaxation in a fixed cell, 7 runs (22 atoms, 144 k-points): from 17 s (4 steps) to 38 s (6 steps) on 16 vCPUs (AMD EPYC), summing to 3.1 min.", "r²SCAN single point with band energies, 3 runs (22 atoms, 36 k-points): from 6 s (bands at 54 k-points) to 12 s (bands at 47 k-points) on 16 vCPUs (AMD EPYC), summing to 26 s.", "Together these used 57 vCPU-minutes."]}}